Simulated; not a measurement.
{"formula": "Ba2AgZn4Ga3", "space_group": "P-4m2", "property": "orbital make-up of the electronic states", "method": {"name": "r²SCAN, with Löwdin's projections of the states", "program": "our DFT code", "known_error": "In our tests on 61 crystals, our DFT code and VASP agreed within 0.05 eV on a centre and 1 point on a share nine times in ten, but another choice of orbitals often changes a share by 10 to 60% of itself, and typically moves a centre by 0.1 eV, or by 0.3 for an early metal's d and 0.7 for a metal's p."}, "notes": ["Our DFT code projects the states on free atoms' orbitals, made orthogonal by Löwdin's method, and our own script averages over energy, so counts and shares are approximate.", "A shell's centre is the mean energy of the middle 80% of its filled states, over all its element's atoms, and its marks are the means around their 10% and 90% points. Its count includes its share of the bonds, so a formally empty shell has one too.", "In our tests against measurement (in arXiv:1505.05245 and arXiv:2007.11150), r²SCAN put the d states of Zn and Cd 1.6 to 3.2 eV too high.", "Energies are from the Fermi level, and states are counted down to −12 eV, or −17 for Ba 5p, Zn 3d, Ga 4s and Ga 4p. A shell may have gaps between its marks, so its centre is a mean and needn't be a level. Weight in a distant band can pull a mark far out, and the centre too.", "Densities of states are of both spins, and are converged to about 5%, except beside narrow peaks and in dips. Those at the Fermi level are averaged over about 0.1 eV, so beside a steep edge they take in its tail.", "The rest of the states lies in shells that aren't named, such as most elements' outer s, or in no orbital, as between the atoms. Most metals' empty p shells aren't projected on, so their neighbours' counts and shares take in part of that weight.", "The empty d shell of Ba is projected on for the shares, and not for the counts.", "The d shell of Ba is wide enough to take in part of the neighbours' states, so its weight at the Fermi level can be too high.", "These states are calculated without spin–orbit coupling, which would split Ba 5p."], "values": {"filled_shells": {"Ba 5p": {"electrons_per_atom": 6.0, "centre_eV": -13.44, "lower_mark_eV": -13.6, "upper_mark_eV": -12.6}, "Ag 4d": {"electrons_per_atom": 9.9, "centre_eV": -5.1, "lower_mark_eV": -6.1, "upper_mark_eV": -4.3}, "Zn 3d": {"electrons_per_atom": 10.0, "centre_eV": -7.33, "lower_mark_eV": -7.6, "upper_mark_eV": -7.0}, "Ga 4s": {"electrons_per_atom": 1.6, "centre_eV": -5.98, "lower_mark_eV": -8.1, "upper_mark_eV": -2.3}, "Ga 4p": {"electrons_per_atom": 3.3, "centre_eV": -2.02, "lower_mark_eV": -6.3, "upper_mark_eV": -0.3}}, "states_at_the_fermi_level_per_eV_per_atom": 0.38, "mean_states_per_eV_per_atom_in_ranges_from_the_fermi_level": {"−1.5 to 0 eV": 0.48, "−0.3 to 0 eV": 0.48, "0 to 0.3 eV": 0.36, "0 to 1.5 eV": 0.35}, "shares_at_the_fermi_level_percent": {"Ga 4p": 47, "Ba 5d": 30, "Ga 4s": 3, "Zn 3d": 1, "Ag 4d": 1, "the rest": 18}, "states_at_the_fermi_level_per_eV_per_atom_of_its_element": {"Ba 5d": 0.58, "Ag 4d": 0.038, "Zn 3d": 0.011, "Ga 4s": 0.033, "Ga 4p": 0.59}}, "structure": {"cell": {"a": 4.582, "c": 10.577}, "sites": [["Ba", "2g", 0, 0.5, 0.2527], ["Ag", "1a", 0, 0, 0], ["Zn", "1c", 0.5, 0.5, 0.5], ["Zn", "1d", 0, 0, 0.5], ["Zn", "2g", 0, 0.5, 0.8751], ["Ga", "1b", 0.5, 0.5, 0], ["Ga", "2g", 0, 0.5, 0.6257]], "relaxed_in": "r²SCAN", "starting_structure": "a calculated one from the Alexandria database"}, "ground_state": {"method": "r²SCAN", "program": "our DFT code", "energy_above_hull_meV_per_atom": 41, "magnetic_order": "none"}, "notes_on_the_results": {"notes": ["Within 1.5 eV of the Fermi level the density of states, per eV and atom and averaged over about 0.1 eV, is highest (0.70) at −0.65 eV. It stays above half of that from −1.43 to +0.72 eV. Within 1.5 eV of the Fermi level it is lowest (0.21) at +1.40 eV."]}, "run_times": {"this_property": ["Our DFT code, r²SCAN single point with density of states, 2 runs (10 atoms, 256 k-points, 1,372-point k-mesh for the density of states): 32 to 34 s each on 16 vCPUs (AMD EPYC).", "Of these, the runs added for the analysis of the shells (methods run: r²SCAN) used 9.1 vCPU-minutes.", "Of these, the runs added for the analysis of the Fermi level (methods run: r²SCAN) used 8.5 vCPU-minutes.", "A calculation may also rest on runs that weren't added for it."]}}